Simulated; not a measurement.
{"formula": "HfS2", "space_group": "R-3m", "property": "electric field gradients and quadrupole couplings", "method": {"name": "r²SCAN+rVV10", "program": "dft", "known_error": "In our tests on 74 crystals, 83 quadrupole couplings of various elements lay typically 10% from the measured ones, and within 25% four times in five, though small ones can be far off."}, "notes": ["The gradients are for atoms at rest. Vzz is the tensor's principal value of largest size. A coupling is the size of eQVzz/h, for the isotope's tabulated quadrupole moment Q (Stone, IAEA, INDC(NDS)-0833, 2021).", "Spin–orbit coupling is left out, which can move the gradients at and beside Hf. In our tests it moved some heavy elements' by next to nothing, and Bi's in Bi₂Se₃ by over half.", "The remaining notes are on the crystal's structure and ground state.", "The gap in r²SCAN+rVV10 is typically 20 to 30% too narrow, by our tests."], "caution": "The crystal's structure or ground state is in some doubt; see the notes after the results.", "values": {"sites": {"Hf": {"Vzz_1e21_V_per_m2": -1.12, "asymmetry": 0.0, "isotope": "177Hf", "quadrupole_coupling_size_MHz": 91.7, "highest_NQR_line_MHz": 19.6}, "S": {"Vzz_1e21_V_per_m2": -0.51, "asymmetry": 0.0, "Vzz_axis": "along c", "isotope": "33S", "quadrupole_coupling_size_MHz": 0.86, "highest_NQR_line_MHz": 0.43}}}, "structure": {"cell": {"a": 3.633, "c": 18.021}, "sites": [["Hf", "3a", 0, 0, 0], ["S", "6c", 0, 0, 0.2536]], "relaxed_in": "r²SCAN+rVV10", "starting_structure": "a calculated one from the Alexandria database"}, "ground_state": {"method": "r²SCAN+rVV10", "program": "dft", "energy_above_hull_meV_per_atom": 7, "magnetic_order": "none"}, "notes_on_the_results": {"notes": ["By Löwdin's projections, S's p orbital along the axis of Vzz holds 1.56 electrons, and the two across it 1.53 each on average. These counts move charge from anions to cations, so they compare only between sites with like neighbours, and to about 0.03 electron. In our tests an imbalance of under 0.2 electron followed the gradient poorly.", "The remaining notes are on the crystal's structure and ground state.", "The crystal lies 7 meV per atom above another structure of this formula, in space group P-3m1."]}, "run_times": {"this_property": ["r²SCAN+rVV10 single point with electric field gradients (3 atoms, 500 k-points): 5 s on 4 vCPUs (AMD EPYC).", "r²SCAN+rVV10 single point (3 atoms, 500 k-points): 5 s on 4 vCPUs (AMD EPYC).", "Together these used 40 vCPU-seconds."]}}